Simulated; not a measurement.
{"formula": "Ba2IF3", "space_group": "P-3m1", "property": "relaxed structure and formation energy", "method": {"name": "r²SCAN", "program": "dft", "known_error": "On oxides and halides in our tests, it missed measured formation enthalpies by 0.07 eV per atom and volumes by 1% on average. Its competing phases and elements may have used any of our builds. Put on one zero, their energies agreed within 0.13 meV per atom in nine of ten, but about one magnetic run in fifty ended in another state."}, "notes": ["A learned potential took the relaxation's first steps, and DFT finished it. No distortion of lower symmetry was looked for, except any that an order of spins or orbitals brings, so the crystal may be unstable against one.", "The values with spin–orbit coupling rest on a further run, with no atom moved. All the others leave it out.", "The hull is built from a list of measured and predicted phases of these elements, in the same method. Most of those were relaxed by a learned potential and then loosely by DFT, which in a few left the potential's cell as it was.", "A label such as F1 counts that element's sites, in the structure's order.", "The formation energy is relative to bcc Ba, solid I₂ and F₂ molecules.", "Our list of phases has no other structure of this formula, so none was compared.", "The gap of a halide in r²SCAN is typically 25 to 35% too narrow, by our tests.", "With spin–orbit coupling a gap in r²SCAN is usually too narrow, so it needn't be nearer the real one than the gap without."], "values": {"formation_energy_eV_per_atom": -3.671, "energy_above_hull_meV_per_atom": 22, "cohesive_energy_eV_per_atom": 5.0, "band_gap_eV": 5.47, "gap_is_direct": true, "least_direct_gap_eV": 5.47, "density_g_per_cm3": 5.34, "volume_Å3_per_atom": 23.76, "magnetic_order": "none", "formation_energy_with_spin_orbit_eV_per_atom": -3.666, "band_gap_with_spin_orbit_eV": 5.15, "least_direct_gap_with_spin_orbit_eV": 5.15, "dimensions_of_bonding": 3, "is_polar": false, "nearest_neighbours_Å": {"Ba–F": 2.61, "F–F": 2.86, "Ba–I": 3.68}, "neighbours": {"Ba": "7 F (3 at 2.61, 1 at 2.67 and 3 at 2.98 Å) and 3 I at 3.68 Å", "I": "6 Ba at 3.68 Å", "F1": "6 F at 2.86 Å and 6 Ba at 2.98 Å", "F2": "4 Ba (3 at 2.61 and 1 at 2.67 Å)"}, "shortest_distances_of_other_pairs_Å": {"Ba–Ba": 3.92}, "lowest_mixture_of_other_formulas": [{"formula": "BaF2", "space_group": "Fm-3m", "share_of_atoms": 0.5, "formation_energy_eV_per_atom": -4.183, "structure_is_from": "the Materials Project"}, {"formula": "BaIF", "space_group": "P4/nmm", "share_of_atoms": 0.5, "formation_energy_eV_per_atom": -3.201, "structure_is_from": "the Materials Project"}], "energy_above_that_mixture_meV_per_atom": 22}, "structure": {"cell": {"a": 4.491, "c": 8.164}, "sites": [["Ba", "2d", "1/3", "2/3", 0.3201], ["I", "1a", 0, 0, 0], ["F", "1b", 0, 0, 0.5], ["F", "2d", "1/3", "2/3", 0.6474]], "relaxed_in": "r²SCAN", "before_relaxation": {"source": "a calculated one from the Open Quantum Materials Database", "space_group": "P-3m1", "cell": {"a": 4.46, "c": 7.954}, "sites": [["Ba", "2d", "1/3", "2/3", 0.3148], ["I", "1a", 0, 0, 0], ["F", "1b", 0, 0, 0.5], ["F", "2d", "1/3", "2/3", 0.6573]]}}, "notes_on_the_results": {"notes": ["Through its 3 I and 7 F, Ba shares faces with 9 Ba, edges with 3 Ba, and corners with 6 Ba.", "No moments survive from a start with parallel spins.", "The band gap is direct, at Γ. The valence bands are as high at A, to within 0.01 eV."]}, "run_times": {"relaxation_and_ground_state": ["The learned potential PET-MAD, first guess at the structure, which DFT may not use (6 atoms): 17 s on 4 vCPUs (Intel Xeon).", "r²SCAN single point, 3 runs (6 atoms): from 3 s (75 k-points) to 8 s (375 k-points) on 4 vCPUs (Intel Xeon), summing to 18 s.", "r²SCAN relaxation (6 atoms, 75 k-points, 5 steps): 6 s on 4 vCPUs (Intel Xeon).", "r²SCAN single point with band energies, 2 runs (6 atoms, 75 k-points): 7 s (bands at 17 k-points) and 10 s (bands at 76 k-points) on 4 vCPUs (Intel Xeon).", "r²SCAN+SOC single point with band energies (6 atoms, 75 k-points, bands at 9 k-points): 6 s on 4 vCPUs (Intel Xeon).", "r²SCAN+SOC single point with band energies (6 atoms, 75 k-points, with a search for the band edges over many further k-points): 6 s on 16 vCPUs (Intel Xeon).", "Together these used 5.9 vCPU-minutes."]}}